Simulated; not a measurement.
{"formula": "La2WN4", "space_group": "Fddd", "property": "relaxed structure and formation energy", "method": {"name": "r²SCAN", "program": "dft", "known_error": "On compounds other than oxides and halides in our tests, it missed measured formation enthalpies by 0.06 eV per atom and volumes by 1.6% on average. Its competing phases and elements may have used any of our builds. Put on one zero, their energies agreed within 0.13 meV per atom in nine of ten, but about one magnetic run in fifty ended in another state."}, "notes": ["A learned potential took the relaxation's first steps, and DFT finished it. No distortion of lower symmetry was looked for, except any that an order of spins or orbitals brings, so the crystal may be unstable against one.", "The values with spin–orbit coupling rest on a further run, with no atom moved. All the others leave it out.", "The hull is built from a list of measured and predicted phases of these elements, in the same method. Most of those were relaxed by a learned potential and then loosely by DFT, which in a few left the potential's cell as it was.", "In our tests the cohesive energies of 22 transition metals missed by 0.4 eV per atom on average, and a compound carries its elements' errors in proportion.", "The formation energy is relative to double hcp La, bcc W and N₂ molecules.", "Our list of phases has no other structure of this formula, so none was compared.", "The gap in r²SCAN is typically 20 to 30% too narrow, by our tests."], "values": {"formation_energy_eV_per_atom": -1.408, "energy_above_hull_meV_per_atom": 0, "cohesive_energy_eV_per_atom": 6.41, "band_gap_eV": 1.85, "gap_is_direct": false, "least_direct_gap_eV": 1.99, "density_g_per_cm3": 7.2, "volume_Å3_per_atom": 17.06, "magnetic_order": "none", "formation_energy_with_spin_orbit_eV_per_atom": -1.402, "band_gap_with_spin_orbit_eV": 1.86, "least_direct_gap_with_spin_orbit_eV": 1.98, "dimensions_of_bonding": 3, "is_polar": false, "nearest_neighbours_Å": {"W–N": 1.87, "La–N": 2.48}, "neighbours": {"La": "6 N (2 at 2.48, 2 at 2.57 and 2 at 2.64 Å), 5 W (1 at 3.33, 2 at 3.77 and 2 at 3.93 Å) and 5 La (2 at 3.63, 2 at 3.95 and 1 at 4.02 Å) [distorted LaN₆ trigonal prism]", "W": "4 N at 1.87 Å and 6 La (2 at 3.33 and 4 at 3.77 Å) [WN₄ tetrahedron, angles 100 to 118°]", "N": "1 W at 1.87 Å and 3 La (1 at 2.48, 1 at 2.57 and 1 at 2.64 Å)"}, "lowest_mixture_of_other_formulas": [{"formula": "La3WN5", "space_group": "P6_3mc", "share_of_atoms": 0.643, "formation_energy_eV_per_atom": -1.462, "structure_is_from": "our own calculations"}, {"formula": "LaWN3", "space_group": "R3c", "share_of_atoms": 0.357, "formation_energy_eV_per_atom": -1.22, "structure_is_from": "the Materials Project"}], "energy_above_that_mixture_meV_per_atom": -33}, "structure": {"origin_choice": 2, "cell": {"a": 6.758, "b": 10.691, "c": 13.222}, "sites": [["La", "16f", 0.125, 0.4369, 0.125], ["W", "8a", 0.125, 0.125, 0.125], ["N", "32h", 0.0324, 0.2631, 0.4477]], "relaxed_in": "r²SCAN", "before_relaxation": {"source": "a guess, made by putting other elements into another crystal's structure, and relaxing or resizing it with learned potentials", "space_group": "Fddd", "origin_choice": 2, "cell": {"a": 6.737, "b": 10.72, "c": 13.17}, "sites": [["La", "16f", 0.125, 0.4369, 0.125], ["W", "8a", 0.125, 0.125, 0.125], ["N", "32h", 0.0334, 0.2627, 0.4469]]}}, "notes_on_the_results": {"notes": ["Through its 6 N, La shares edges with 4 La and 1 W, and corners with 4 La (La–N–La 129°) and 4 W. Through its 4 N, W shares edges with 2 La, and corners with 8 La.", "The relaxed crystal is itself among the listed phases, one built by analogy with a form of Pr₂WN₄.", "No moments survive from a start with parallel spins.", "The band gap is indirect, from a point near k = (0.48, 0, 0) to Γ. The least direct gap lies at Γ. Here k is in the reciprocal axes of the conventional cell."]}, "run_times": {"relaxation_and_ground_state": ["The learned potential PET-MAD, first guess at the structure, which DFT may not use (14 atoms): 12 s on 4 vCPUs (AMD EPYC).", "r²SCAN single point, 3 runs (14 atoms): from 8 s (32 k-points) to 16 s (189 k-points) on 4 vCPUs (AMD EPYC), summing to 37 s.", "r²SCAN relaxation (14 atoms, 45 k-points, 6 steps): 14 s on 4 vCPUs (AMD EPYC).", "r²SCAN single point with band energies (14 atoms, 45 k-points, bands at 73 k-points): 10 s on 16 vCPUs (AMD EPYC).", "r²SCAN single point with band energies, 2 runs (14 atoms, 45 k-points): 10 s (bands at 10 k-points) and 11 s (bands at 19 k-points) on 4 vCPUs (AMD EPYC).", "r²SCAN+SOC single point with band energies (14 atoms, 32 k-points, bands at 12 k-points): 13 s on 16 vCPUs (AMD EPYC).", "Together these used 12 vCPU-minutes."]}}